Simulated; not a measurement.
{"step": "Mo(PhEt)2* → Mo(PhEt)* + PhEt*", "abbreviations": {"PhEt": "ethylbenzene, C8H10"}, "face": "Mo(111)", "about": "Part of a network of reactions for the thermal atomic layer deposition of Mo on itself. The slab was cut from the crystal at rev-vdW-DF2's lattice (a = 3.149 Å), and is 9.7 Å thick, with its lowest 50% of atoms held. In rev-vdW-DF2 its surface energy is 8% above that of the lowest face that was tried, (110). In rev-vdW-DF2's tests of this slab with Cl, CO and an adatom, a finer k-mesh than the energies' moved an energy of adsorption by up to 0.03 eV (1.5%), a wider cell (where the site was the same) by 0.010 eV (0.6%), and more held layers by 0.06 eV (3.7%), where the percentages are of those energies' mean size.", "method": "Plane-wave PAW DFT in our DFT code. rev-vdW-DF2 made the structures and vibrations, from starts that learned potentials proposed, and r²SCAN+rVV10, optB88-vdW and RPBE are single points on those structures. optB88-vdW is close kin to rev-vdW-DF2, so their agreement shows little, and RPBE has no dispersion, so it binds large fragments too weakly. A star marks what is adsorbed. Each fragment is alone in its cell on a clean face, where a film that grows is crowded and rough. Energies are electronic, with no zero-point energy unless they say so. The slab is Mo108, with its lowest 54 atoms held, in a cell of 1.55 nm² by 27.5 Å, with a dipole correction. Its k-mesh is 2×2 shifted for structures and 2×2 shifted for energies, which are extrapolated from a Gaussian smearing of 0.2 eV. Each energy had a search for lower electronic states. rev-vdW-DF2's also tested for a magnet, and the other methods have spin only where it found one. Wavenumbers are with the slab held still, so by the reduced mass the stretch of a bond to one of its atoms is too low, by up to about half where that atom is much the lighter. Reactants and products are each at their lowest found, and apart, from runs that aren't among those timed here. For a metal complex that any cycle doses, a whole silane, H2, O2, O3 and N2O, that is only among the forms in which it lands from the gas. Free molecules and solids were relaxed in rev-vdW-DF2 too, in cells and meshes of their own, and each method has one cutoff for them and the slab. Atoms count as bonded within 1.22 times the sum of their covalent radii plus 0.1 Å, and hollows of different stacking aren't told apart.", "search": "The learned potential PET-MAD began 32 scans, and refined the lowest, which it also tried at 24 other places. Another learned potential climbed from 32 copies of the lowest tops. DFT tried 3 of the lowest paths, and a lower one may exist. Moves between sites and conformers are taken to be faster than the step. One calculator jumped between all these structures, which is the likely cause of any warning on its trajectory's energy.", "known_errors": ["Against 15 barriers of small molecules on Ru, Rh, Ir and NiAl, derived from measurements (three are those of functionals that match molecular beams, one of them RPBE), the mean absolute error was 0.41 eV (46% of the mean size) in rev-vdW-DF2, 0.50 (55%) in r²SCAN+rVV10, 0.35 (39%) in optB88-vdW and 0.16 (18%) in RPBE. On average rev-vdW-DF2 put the 7 from the gas 0.56 eV (77%) too low, the 5 splittings on the surface 0.29 eV (31%) too low and the 3 recombinations 0.28 eV (22%) too high. In rev-vdW-DF2, 29 differences between them of over 0.2 eV (0.87 on average) were 58% off, and 86% had the right sign. So rev-vdW-DF2 missed our pass mark (0.2 eV and 25%, with differences under 50% off and 85% right in sign). RPBE met it. Trends between faces are barely tested. No measured case had a halogen, a precursor or a large ligand, or was on Mo or a silicide.", "In all 26 whole reactions that were checked against tabulated enthalpies (of metal halides, carbonyls and RuO₄), all four methods put the way from the gaseous precursor to the film too far uphill, by a mean 1.6 to 1.9 eV a molecule (47% to 57% of the mean size). Their spread doesn't show this error, and how it's shared among the steps is unknown.", "A random 162 steps were searched again on PET-MAD alone, about three times as hard and from another seed. In rev-vdW-DF2 its top was over 0.1 eV lower (about 14% of a typical barrier) in 24, and that much higher in 11. Only 10 of the lower ones were converged saddles that lead to the products, and those were at most 0.5 eV lower.", "As a test of the program alone, VASP made r²SCAN+rVV10 single points on the same structures for 1099 steps of smaller fragments without spin. Its barriers differed from our DFT code's by a mean 0.004 eV (0.6% of their mean size), and by at most 0.03."], "outcome": "The top is a saddle that was converged on DFT's forces, with a negative curvature along its mode. DFT relaxations from its two sides gave the structures before and after it. Those could stop at 0.05 eV/Å, so either may be a shelf and no true minimum.", "top_above_the_reactants_eV": {"rev-vdW-DF2": 0.15, "r²SCAN+rVV10": 0.21, "optB88-vdW": 0.1, "RPBE": 0.05, "range": "0.16 eV, 125% of their mean size (0.11 eV without RPBE)"}, "top_above_the_free_molecule_eV": {"rev-vdW-DF2": -2.46, "r²SCAN+rVV10": -2.81, "optB88-vdW": -2.5, "RPBE": 0.36, "range": "3.17 eV, 156% of their mean size (0.35 eV without RPBE)", "signs": "differ, but only by RPBE's"}, "reaction_energy_eV": {"rev-vdW-DF2": -3.13, "r²SCAN+rVV10": -3.42, "optB88-vdW": -2.97, "RPBE": -3.24, "range": "0.45 eV, 14% of their mean size (0.45 eV without RPBE)", "signs": "agree"}, "rates": {"about": "By transition-state theory, at kT/h over the highest in free energy of the top and the two sides, with no tunnelling, diffusion or count of equivalent paths. Where two fragments meet, a constant is per site, and is to be multiplied by both coverages. The adsorbate's atoms vibrate harmonically on a rigid slab, with imaginary modes and those under 50 cm⁻¹ raised to that, which understates the entropy of what is loosely bound.", "°C": [200, 300, 400], "forward": {"rev-vdW-DF2_zero_point_change_to_the_top_eV": 0.0, "rev-vdW-DF2_prefactor_over_the_top_at_300_°C_per_s": "4.2e+12", "log10_rate_constant_per_s": {"rev-vdW-DF2": [11.0, 11.3, 11.5], "r²SCAN+rVV10": [10.3, 10.8, 11.1], "optB88-vdW": [11.5, 11.7, 11.9], "RPBE": [12.1, 12.2, 12.3], "range": [1.8, 1.4, 1.2], "range_without_RPBE": [1.2, 0.9, 0.8]}}, "backward": {"rev-vdW-DF2_zero_point_change_to_the_top_eV": -0.02, "rev-vdW-DF2_prefactor_over_the_top_at_300_°C_per_s": "4.1e+12", "log10_rate_constant_per_s": {"rev-vdW-DF2": [-22.1, -16.0, -11.8], "r²SCAN+rVV10": [-25.9, -19.1, -14.4], "optB88-vdW": [-19.9, -14.2, -10.2], "RPBE": [-22.1, -16.1, -11.8], "range": [6.0, 4.9, 4.2], "range_without_RPBE": [6.0, 4.9, 4.2]}}, "from_the_gas": {"about": "Of an ideal gas that is trapped at every collision, and then either leaves or takes this step, on 15 sites a nm².", "collisions_per_site_and_s_at_10_Pa": [4600.0, 4200.0, 3900.0], "log10_chance_per_collision": {"rev-vdW-DF2": [0.0, 0.0, 0.0], "r²SCAN+rVV10": [0.0, 0.0, 0.0], "optB88-vdW": [0.0, 0.0, 0.0], "RPBE": [-8.3, -7.7, -7.3], "range": [8.3, 7.7, 7.3], "range_without_RPBE": [0.0, 0.0, 0.0]}}}, "in_rev-vdW-DF2": {"apart": {"Mo(PhEt)2*": "Mo to 4 Mo; C to 1 Mo (×4); H to 1 Mo (×2); C to 2 Mo (×2)", "Mo(PhEt)*": "Mo to 7 Mo", "PhEt*": "C to 1 Mo (×7); H to 1 Mo"}, "along_the_path": {"before": {"eV_against_the_top_on_the_structures_mesh": -0.14, "parting_Mo1–C36_Å": 2.47, "bonded": "Mo to 4 Mo; C to 1 Mo (×4); H to 1 Mo (×2); C to 2 Mo (×2)"}, "top": {"eV_against_the_top_on_the_structures_mesh": 0.0, "parting_Mo1–C36_Å": 2.9, "bonded": "Mo to 4 Mo; C to 1 Mo (×4); C to 2 Mo (×2); H to 1 Mo"}, "after": {"eV_against_the_top_on_the_structures_mesh": -2.7, "parting_Mo1–C36_Å": 5.63, "bonded": "Mo to 7 Mo; C to 1 Mo (×4); C to 2 Mo (×2); H to 1 Mo"}}, "at_the_top": {"bonds_to_the_slab_Å": {"Mo1–Mo(s)": [2.54, 2.84, 3.03, 3.19], "C12–Mo(s)": [2.52], "C27–Mo(s)": [2.28], "C28–Mo(s)": [2.26, 2.52], "H29–Mo(s)": [2.1], "C30–Mo(s)": [2.38, 2.46], "C32–Mo(s)": [2.36], "C36–Mo(s)": [2.45]}, "own_bonds_Å": {"C2–C6": 1.53, "Mo1–C9": 2.35, "C6–C9": 1.51, "Mo1–C10": 2.27, "C9–C10": 1.43, "Mo1–C12": 2.24, "C10–C12": 1.43, "Mo1–C14": 2.3, "C12–C14": 1.44, "Mo1–C16": 2.35, "C14–C16": 1.42, "Mo1–C18": 2.35, "C9–C18": 1.43, "C16–C18": 1.43, "C20–C24": 1.53, "C24–C27": 1.52, "C27–C28": 1.48, "C28–C30": 1.47, "C30–C32": 1.45, "C32–C34": 1.4, "C27–C36": 1.46, "C34–C36": 1.42}, "bader_charge_e": -1.13, "bader_charges_e": {"Mo1": 0.61, "C2": 0.02, "C6": 0.06, "C9": -0.1, "C10": -0.13, "C12": -0.25, "C14": -0.12, "C16": -0.11, "C18": -0.13, "C20": 0.01, "C24": 0.05, "C27": -0.15, "C28": -0.27, "C30": -0.24, "C32": -0.18, "C34": -0.03, "C36": -0.23}, "work_function_eV": {"clean": 4.27, "with_it": 3.63}, "d_band_centre_of_the_bonded_atoms_when_clean_eV": -0.12, "largest_move_of_a_slab_atom_Å": 0.2, "wavenumbers_cm-1": "71i 44 47 65 76 81 92 95 114 126 128 144 166 194 221 230 243 261 264 274 284 310 338 356 375 392 411 423 440 497 521 542 581 595 596 632 656 715 735 747 754 768 774 777 817 837 861 871 882 918 943 950 966 971 975 1004 1016 1041 1049 1061 1061 1069 1083 1107 1120 1124 1166 1212 1238 1239 1255 1263 1294 1312 1319 1341 1355 1359 1365 1383 1391 1397 1400 1413 1427 1428 1435 1442 1445 1450 1469 2534 2690 2781 2849 2885 2895 2896 2913 2972 2975 2986 2989 2998 3003 3003 3067 3072 3080 3089 3132", "structure_Å": "Mo1 0.00 0.00 1.79; C2 -0.64 3.67 3.59; H3 -1.24 3.26 4.42; H4 -1.20 3.52 2.65; H5 -0.57 4.76 3.75; C6 0.75 3.05 3.52; H7 1.31 3.31 4.44; H8 1.31 3.52 2.68; C9 0.83 1.55 3.34; C10 1.88 1.01 2.55; H11 2.52 1.68 1.96; C12 2.10 -0.40 2.45; H13 3.04 -0.76 1.94; C14 1.27 -1.31 3.19; H15 1.46 -2.39 3.14; C16 0.24 -0.78 4.00; H17 -0.41 -1.46 4.55; C18 0.02 0.63 4.06; H19 -0.81 1.00 4.66; C20 -2.85 -3.37 3.17; H21 -2.37 -2.82 4.00; H22 -3.12 -4.36 3.55; H23 -2.10 -3.50 2.37; C24 -4.09 -2.64 2.66; H25 -4.64 -3.29 1.95; H26 -4.78 -2.47 3.50; C27 -3.86 -1.30 1.96; C28 -5.10 -0.63 1.51; H29 -6.02 -1.17 1.89; C30 -5.23 0.83 1.62; H31 -6.26 1.20 1.76; C32 -4.16 1.62 2.19; H33 -4.38 2.60 2.65; C34 -2.97 0.98 2.57; H35 -2.22 1.55 3.10; C36 -2.79 -0.43 2.45; H37 -2.08 -0.88 3.15; Mo(s) -0.29 0.00 -0.73; Mo(s) -2.43 -1.30 0.18; Mo(s) -0.24 2.48 0.06; Mo(s) 1.88 -1.29 0.10; Mo(s) -4.76 -0.01 -0.64; Mo(s) -7.00 -1.39 0.05; Mo(s) -4.68 2.57 0.10"}}, "notes": ["Whatever has over nine atoms other than H is in a wider cell than the rest. Each energy is taken against its own cell's clean slab.", "In RPBE the reactant lies above the free molecule at this structure, so that method's rates here mean little."], "doubts": ["Some of these results are doubtful; see the notes after them."], "notes_on_the_results": {"doubts": ["Mo(PhEt)2* has a ring that lies on the slab, and holds its Mo by only one carbon, so it's well on the way to splitting."]}, "run_times": ["a search for a fragment's poses with the learned potential PET-MAD (145 atoms): 2,066 s on 16 vCPUs (AMD EPYC).", "a search for a step's saddles with the learned potential PET-MAD (145 atoms): 5,143 s on 16 vCPUs (Intel Xeon).", "rev-vdW-DF2 search for a saddle and its ends in our DFT code, with the learned potential PET-MAD choosing the steps, 2 runs (145 atoms): 2,293 to 21,648 s each on 16 vCPUs (AMD EPYC, Intel Xeon).", "rev-vdW-DF2 relaxation of a slab in our DFT code (108 atoms): 110 s on 16 vCPUs (AMD EPYC).", "rev-vdW-DF2 single point on a slab in our DFT code, with a search for lower electronic states, 3 runs (108 to 145 atoms): 54 to 872 s each on 16 vCPUs (AMD EPYC).", "r²SCAN+rVV10 single point on a slab in our DFT code, with a search for lower electronic states, 2 runs (108 to 145 atoms): 330 to 1,228 s each on 16 vCPUs (Intel Xeon).", "optB88-vdW single point on a slab in our DFT code, with a search for lower electronic states, 2 runs (108 to 145 atoms): 64 to 121 s each on 16 vCPUs (AMD EPYC).", "RPBE single point on a slab in our DFT code, with a search for lower electronic states, 2 runs (108 to 145 atoms): 70 to 81 s each on 16 vCPUs (AMD EPYC).", "searches for saddles and their ends with a learned potential, and not DFT (145 atoms): 48 s on one shared H100.", "rev-vdW-DF2 force constants of an adsorbate by finite differences in our DFT code, 7 runs (145 atoms): 1,167 to 2,127 s each on 16 vCPUs (AMD EPYC, Intel Xeon)."]}